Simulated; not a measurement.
{"formula": "ScIn(BO3)2", "space_group": "R-3", "property": "point defect", "of": {"defect": "In vacancy"}, "method": {"name": "r²SCAN supercell at one k-point, searched from several starting structures in PBEsol, corrected for its size, and set against HSE06's band edges", "program": "VASP 6.6.1, with our DFT code for the band edges and the permittivity, and pydefect 0.10.1 for the correction", "known_error": "This sort of defect wasn't checked systematically, but donors' levels deeper than 0.1 eV were 0.4 eV from measured ones on average, and anion vacancies' 0.6 eV, and localised holes were up to 0.8 eV too deep; formation energies were 0.5 eV off for Schottky and Frenkel pairs, nearly all in halides, and a like calculation of neutral oxygen vacancies was 0.8 eV off."}, "notes": ["Charges from +3 to −3 were calculated, in a supercell of 80 atoms whose images lie 9.6 Å apart. There, at one mean-value k-point, away from Γ, VASP relaxed 47 defect structures with PBEsol, and then, with r²SCAN, the best at each charge that the defect held. A relaxation stops, often at its first step in the second functional, once it is predicted to gain under 4 meV more in the first or 8 meV in the second, and that gain is counted. One that runs out of steps may have up to 50 meV left. The size correction (after Kumagai and Oba) uses a static permittivity of 10.4 to 10.9 by axis.", "At a charge of −1 or above, the vacancy's holes can bond the anions around it in many ways. So further starting structures brought those anions together, or moved one towards the empty site. The most promising new structures, if any, were also relaxed in r²SCAN, and count where it finds them clearly lower. A still lower one isn't ruled out.", "The remaining notes are on the crystal's structure and ground state.", "The gap in r²SCAN is typically 20 to 30% too narrow, by our tests."], "caution": "Some of these results are doubtful; see the notes after them.", "values": {"host_band_gap_eV": 5.97, "stable_charges": [1, -2, -3], "further_charges_may_be_stable": true, "transition_levels": [{"charges": "+1/-2", "above_valence_band_eV": null, "below_conduction_band_eV": null}, {"charges": "-2/-3", "above_valence_band_eV": 2.23, "below_conduction_band_eV": 3.75, "kind": "hole localised at the defect"}], "formation_energy_with_fermi_level_at_valence_band_top_eV": {"+1": 6.8, "0": 7.85, "-1": 9.41, "-2": 9.63, "-3": 11.86}, "formation_energy_with_fermi_level_in_mid_gap_eV": 2.9, "growth_for_these_energies": {"favours_the_defect": "most", "chemical_potentials_from_elements_at_0_K_eV": {"In": -3.33}, "in_equilibrium_with": ["O₂ gas at 1000 K and 1 bar", "solid InBO₃ from the Materials Project", "solid Sc₃B₅O₁₂ from the Materials Project"]}, "opposite_growth": {"chemical_potentials_from_elements_at_0_K_eV": {"In": 0.0}, "in_equilibrium_with": ["elemental In"], "adds_to_formation_energy_eV": 3.33}, "unpaired_electrons": {"+1": 2, "-2": 1, "-3": 0}, "capture_of_a_carrier": {"charge_before": -2, "captures": "electron", "zero_phonon_line_eV": 3.75, "relaxation_energy_eV": 1.38, "mean_phonon_energy_meV": 89, "huang_rhys_factor": 15.5, "classical_barrier_to_nonradiative_capture_eV": 1.01, "emission_peak_if_radiative_eV": 2.36, "emission_width_at_300_K_eV": 0.85}}, "structure": {"cell": {"a": 4.804, "c": 15.387}, "sites": [["Sc", "3a", 0, 0, 0], ["In", "3b", 0, 0, 0.5], ["B", "6c", 0, 0, 0.2503], ["O", "18f", 0.0084, 0.2907, 0.7493]], "relaxed_in": "r²SCAN", "starting_structure": "a calculated one, made by putting other elements into a structure from the Materials Project or the Crystallography Open Database and relaxing it with the learned potential PET-OMat"}, "ground_state": {"method": "r²SCAN", "program": "our DFT code", "energy_above_hull_meV_per_atom": 0, "magnetic_order": "none"}, "notes_on_the_results": {"notes": ["Aligned by the mean electrostatic potential, HSE06's valence-band top lies 0.82 eV below r²SCAN's, and its conduction-band bottom 0.31 eV above r²SCAN's, whose gap is 4.85 eV with the supercell's settings. Unless it is said below, a deep level stays put while those edges move, so its depth changes by that edge's shift.", "The level (+1/−2) isn't settled, since if the localised hole comes out too deep, it comes out too near the valence band. The crossing (+1/−3) doesn't depend on that, and lies 1.27 eV above the valence-band top. At the level (−2/−3) the hole is localised on a single O (one with 1 B and 1 Sc neighbours). Its energy is taken from the orbital that it empties, in the distorted cell with that orbital filled, since r²SCAN would spread it out, and moves with the valence-band top from r²SCAN to HSE06.", "At a charge of −3, its 6 nearest O (at first 2.18 Å away) move about 0.2 Å outwards. At a charge of +1, with two unpaired electrons and 50% of the atoms' spin on one O, one O atom nearby moves 2.5 Å, into the empty site, and then has 1 O at 1.34 Å. At a charge of −2 the defect has the localised hole. 72% of its orbital is on one O, with 14% on another O nearby. The first O's bond to B, of 1.33 Å, lengthens by 0.04 Å, and its bond to Sc, of 1.95 Å, lengthens by 0.25 Å.", "At a charge of −1 it or the atoms near it can rearrange, but the best such structure that was found misses being stable by 0.72 eV where it comes nearest: one O atom nearby moves 1.4 Å, and then has 1 B at 1.43 Å and 1 O at 1.48 Å.", "At a charge of −2 the defect can capture an electron from the conduction-band bottom, which frees 3.75 eV. The atoms then move, by 2.0 amu^½ Å in mass-weighted distance, and give 1.38 eV to phonons, so the emission peaks at 2.36 eV. Of that relaxation, 0.44 eV is the correction for the cell's size, mostly for the ions' polarisation beyond it. The motion and its forces are only those within the cell. By the forces that set off that motion, the phonons' mean energy is 89 meV, and so the Huang–Rhys factor is 16. That makes the band 0.83 eV wide at half its height in the cold, and 0.85 eV at 300 K. The two states' parabolas cross 1.0 eV up, which is the classical barrier to capture without light. Any error in HSE06's gap passes into these energies. Stiff modes rule the phonons' mean energy, so the Huang–Rhys factor is a lower bound. The electron is taken from its band's edge, though by this method it first traps itself in this crystal, by 0.59 eV, which would lower the zero-phonon line by as much. In our tests in GaN, this method's emission peaks were 0.15 to 0.9 eV too low.", "These further numbers aren't settled. A state at a charge of +2 isn't counted, since this method can't put a further, loosely held hole on the same footing as the trapped first one. If it is counted, then by r²SCAN's own states, at +3, +2, +1, 0, −1, −2 and −3, without the trapped one, (+2/+1) lies 0.87 eV above the valence-band top.", "With the Fermi level at the valence-band top, Sc on In's site and a distant vacancy of Sc together may cost less, so there this vacancy may turn into such a pair. By this method a hole also traps itself in the perfect crystal, by 0.54 eV, so no more than the rest of its depth binds it to the defect.", "These numbers aren't settled, and are only for information. Counted from the valence-band top, the runs put the level (+1/−2) at 0.94 eV.", "O₂ is taken as no richer than at 1000 K and 1 bar, and all else is at 0 K. With the Fermi level less than 2.02 eV below the conduction-band bottom its energy is below zero, so it would form until it had pushed the Fermi level back.", "The size correction reaches 2.7 eV, so the energy at a charge of −3 is less sure. Each charge's spin was chosen at a k-point that splits degenerate levels, and in PBEsol unless another came close there, so a higher one may be the true one. Only the nearest neighbours are listed, so longer bonds may be left out. HSE06 often makes so wide a gap too narrow, by a few tenths of an eV or, in the widest, by over 2 eV, so levels may lie further from one edge or both than is given, and one just inside the true gap may be missed. The edges' error also passes into the formation energies of charged states, and of those with a shallow or localised carrier.", "At a charge of +3 another of the defect's structures may be lower than the one that was picked from the search in PBEsol, so that state's energy may be some tenths of an eV too high."]}, "run_times": {"this_property": ["Our DFT code, r²SCAN single point (10 atoms, 100 k-points): 7 s on 4 vCPUs (Intel Xeon Platinum 8488C).", "Our DFT code, HSE06 single point with band energies (10 atoms, 4×4×4 k-mesh, bands at 1 k-point): 16 s on 16 vCPUs (AMD EPYC).", "Our DFT code, r²SCAN single point with band energies (10 atoms, 196 k-points, bands at 4 k-points): 6 s on 4 vCPUs (Intel Xeon).", "Our DFT code, r²SCAN DFPT Γ-point phonons, permittivity and Born charges with their ground state (10 atoms, 100 k-points, further k-points of its own for the field's response): 15 s on 16 vCPUs (AMD EPYC).", "pydefect, finite-size charge corrections, 57 runs: 1 to 4 s each on 4 vCPUs, summing to 2.0 min.", "Its runs, timed or not, include those on the perfect crystal, and any on an element, but not those behind its hull of competing phases."]}}